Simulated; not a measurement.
{"formula": "La3CoPt", "space_group": "P2_1/c", "property": "relaxed structure and formation energy", "method": {"name": "r²SCAN", "program": "dft", "known_error": "On alloys and other crystals with few anions or none in our tests, it missed measured formation enthalpies by 0.05 eV per atom and volumes by 1.5% on average. Its competing phases and elements may have used any of our builds. Put on one zero, their energies agreed within 0.13 meV per atom in nine of ten, but about one magnetic run in fifty ended in another state."}, "notes": ["A learned potential took the relaxation's first steps, and DFT finished it. No distortion of lower symmetry was looked for, except any that an order of spins or orbitals brings, so the crystal may be unstable against one.", "The values with spin–orbit coupling rest on a further run, with no atom moved. All the others leave it out.", "The hull is built from a list of measured and predicted phases of these elements, in the same method. Most of those were relaxed by a learned potential and then loosely by DFT, which in a few left the potential's cell as it was.", "In our tests the cohesive energies of 22 transition metals missed by 0.4 eV per atom on average, and a compound carries its elements' errors in proportion.", "The states at the Fermi level are averaged over about 0.1 eV.", "A label such as La1 counts that element's sites, in the structure's order.", "The formation energy is relative to double hcp La, ferromagnetic fcc Co (lower in r²SCAN than its usual form) and fcc Pt.", "Our list of phases has no other structure of this formula, so none was compared.", "r²SCAN puts the magnetic metals Cr, Fe and Co too low in energy beside many of their compounds, so one that has been made can seem unstable, most of all where that element is among its competing phases. In our tests, the formation energies of CoSb, Co₂P, Zr₂Co, HfCo₂, FeGe, FeSi and Cr₃Si lay about 0.1 to 0.2 eV per atom above measured ones, but those of Pt's alloys with Cr or Fe (CrPt₃, FePt, FePt₃ and Fe₃Pt) lay about as far below."], "values": {"formation_energy_eV_per_atom": -0.487, "energy_above_hull_meV_per_atom": 95, "cohesive_energy_eV_per_atom": 4.93, "band_gap_eV": 0.0, "states_at_fermi_level_per_eV_per_atom": 0.75, "unenhanced_sommerfeld_coefficient_mJ_per_K2_per_mol_of_atoms": 1.77, "density_g_per_cm3": 8.47, "volume_Å3_per_atom": 26.29, "magnetic_order": "none", "formation_energy_with_spin_orbit_eV_per_atom": -0.477, "band_gap_with_spin_orbit_eV": 0.0, "states_at_fermi_level_with_spin_orbit_per_eV_per_atom": 0.74, "dimensions_of_bonding": 3, "is_polar": false, "nearest_neighbours_Å": {"La–Co": 2.4, "Co–Pt": 2.86, "La–Pt": 2.92}, "neighbours": {"La1": "3 Co (1 at 2.83, 1 at 3.05 and 1 at 3.34 Å), 2 Pt at 2.92 and 3.11 Å and 8 La at 3.55 to 3.97 Å", "La2": "3 Pt (1 at 2.93, 1 at 3.26 and 1 at 3.30 Å), 2 Co at 2.96 and 3.07 Å and 7 La at 3.54 to 3.97 Å", "La3": "2 Co at 2.40 and 2.88 Å, 3 Pt (1 at 3.10, 1 at 3.32 and 1 at 3.54 Å) and 7 La at 3.30 to 3.77 Å", "Co": "7 La (1 at 2.40 and 6 at 2.83 to 3.34 Å), 1 Pt at 2.86 Å and 1 Co at 2.97 Å", "Pt": "1 Co at 2.86 Å and 8 La at 2.92 to 3.54 Å"}, "lowest_mixture_of_other_formulas": [{"formula": "La7Pt3", "space_group": "P6_3mc", "share_of_atoms": 0.667, "formation_energy_eV_per_atom": -0.844, "structure_is_from": "the Materials Project"}, {"formula": "LaCo", "space_group": "P6_3/mmc", "share_of_atoms": 0.2, "formation_energy_eV_per_atom": -0.07, "structure_is_from": "our own calculations"}, {"formula": "LaCo3", "space_group": "R-3m", "share_of_atoms": 0.133, "formation_energy_eV_per_atom": -0.036, "structure_is_from": "Alexandria"}], "energy_above_that_mixture_meV_per_atom": 95}, "structure": {"cell": {"a": 7.361, "b": 7.195, "c": 11.28, "beta": 118.33}, "sites": [["La", "4e", 0.0906, 0.1844, 0.2437], ["La", "4e", 0.2981, 0.5269, 0.0763], ["La", "4e", 0.3281, 0.0151, 0.0544], ["Co", "4e", 0.0128, 0.1901, 0.9532], ["Pt", "4e", 0.322, 0.694, 0.8151]], "relaxed_in": "r²SCAN", "before_relaxation": {"source": "a calculated one from the Alexandria database", "space_group": "P2_1/c", "cell": {"a": 7.381, "b": 7.238, "c": 11.157, "beta": 117.53}, "sites": [["La", "4e", 0.0894, 0.1816, 0.2441], ["La", "4e", 0.2953, 0.5221, 0.076], ["La", "4e", 0.3308, 0.0043, 0.0572], ["Co", "4e", 0.003, 0.1979, 0.9504], ["Pt", "4e", 0.3277, 0.7002, 0.8186]]}}, "notes_on_the_results": {"notes": ["No lower state came from starting with parallel or opposed spins."]}, "run_times": {"relaxation_and_ground_state": ["The learned potential PET-OMat, first guess at the structure, which DFT may not use (20 atoms): 9 s on 4 vCPUs (Intel Xeon).", "r²SCAN single point (20 atoms, 18 k-points, spin-polarised): 95 s on 4 vCPUs (Intel Xeon).", "r²SCAN single point, 11 runs: from 21 s (20 atoms, 90 k-points, light settings) to 2.9 min (40 atoms, 48 k-points, spin-polarised, light settings) on 16 vCPUs, summing to 14 min.", "r²SCAN relaxation (20 atoms, 72 k-points, 10 steps): 50 s on 16 vCPUs (AMD EPYC).", "r²SCAN single point with band energies (20 atoms, 90 k-points, bands at 160 k-points): 65 s on 16 vCPUs (Intel Xeon).", "r²SCAN single point with density of states (20 atoms, 40 k-points, 320-point k-mesh for the density of states): 47 s on 16 vCPUs (Intel Xeon).", "r²SCAN+SOC single point with density of states (20 atoms, 40 k-points, 320-point k-mesh for the density of states): 3.2 min on 16 vCPUs (Intel Xeon).", "Together these used 5.4 vCPU-hours."]}}